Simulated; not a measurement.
{"material": "amorphous Si₇₈N₁₆C₆ at 2.216 g/cm³", "family": "covalent amorphous films", "design": {"base": "Si", "second": "C", "second_percent": 6, "third": "N", "third_percent": 16, "fourth": null, "fourth_percent": 0, "packing": 89}, "nominal_atomic_percent": {"C": 6.0, "N": 16.0, "Si": 78.0}, "method": "One cell of this glass, which learned potentials quenched from the melt and DFT then relaxed. One cell's values scatter about the glass's. Springs hindered gas molecules from forming while it was hot, and where there is Si they also hinder any O from bonding to C or H. The density is an input. So fast a quench leaves far more dangling bonds than a real film has, and the composition may really crystallise or unmix. VASP then calculated the cells in r²SCAN+rVV10 at one k-point, without spin. A cell counts as relaxed if no force is over 0.15 eV/Å. A learned potential proposes how the ions follow a strain or a field, and directions in which it slides are pinned. That can leave one cell's modulus a fifth too high. The moduli are Voigt's averages, an upper bound. Neighbours are counted within 0.4 Å of the sum of their covalent radii but not across four-membered rings, and their means are over the atoms other than hydrogen. The mean bond length averages each kind of bond's median, and leaves out bonds to hydrogen. The formation energy is from the elements' crystals and molecules, whose runs had their own cutoff and k-meshes, with no correction. The electrons' responses are plain r²SCAN's. The spectrum is of independent electrons on a finer mesh, with the empty bands raised by HSE06's shift. The index is at 633 nm, from ε∞ in a finite field, with that spectrum's dispersion. A defect's absorption can pull a cell's index below √ε∞.", "check_against_measurements": {"summary": "Against measurements on deposited films, at their measured densities, this method's mean error, and its root-mean-square error in a change, were: Young's modulus 15% high and 31% (9 cases, and 4 with no value); index 31% high and 76% (10 cases, and 7 with no value); dielectric constant κ 4% low and 23% (13 cases, and 1 with no value). Over amorphous materials of all sorts, they were 1% high and 2% for 50 bond lengths, and 1% high and 13% for 53 coordination numbers. The index did no better than predicting no change. No formation energy or thermal conductivity was compared.", "properties": {"Young's modulus": {"bar": "missed, with an error in a change of 31%, against a bar of 22% and 143% for predicting no change", "least_change_taken_as_resolved": "37%"}, "dielectric constant κ": {"bar": "missed, with an error in a change of 23%, against a bar of 15% and 40% for predicting no change", "least_change_taken_as_resolved": "27%"}, "mean bond length": {"bar": "missed, with an error in a change of 2.7% among films, against a bar of 2% and 22% for predicting no change", "least_change_taken_as_resolved": "4%"}, "mean coordination number": {"bar": "missed, with an error in a change of 13% (15% among films), against a bar of 10% and 69% for predicting no change", "least_change_taken_as_resolved": "17%"}}, "failed": {"refractive index": "an error in a change of 76%, against a bar of 3.5% and 18% for predicting no change"}}, "atoms_in_the_cell": {"C": 6, "N": 16, "Si": 78}, "density_g_per_cm3": 2.216, "youngs_modulus_gpa": 112.607, "mean_coordination": 3.68, "mean_bond_length_angstrom": 2.174, "formation_energy_ev_per_atom": 0.049, "pressure_gpa": -4.828, "bulk_modulus_gpa": 61.097, "shear_modulus_gpa": 47.202, "hse06_gap_between_levels_at_gamma_ev": 0.335, "failures": ["It gave no response to a field. Its gap in r²SCAN is under 0.25 eV, which is too narrow for a finite field."], "structure_from_the_learned_potential": {"cubic_cell_side_angstrom": 12.306, "positions_angstrom": {"C": [[5.629, 4.711, 0.156], [9.379, 2.697, 7.712], [3.245, 8.153, 3.569], [12.205, 1.963, 6.408], [4.562, 2.964, 2.426], [5.015, 4.302, 5.361]], "N": [[3.705, 10.978, 7.557], [9.525, 5.694, 6.78], [7.054, 4.452, 7.75], [2.526, 8.052, 1.118], [7.27, 1.321, 6.077], [0.056, 8.821, 2.881], [3.041, 3.317, 12.066], [5.457, 7.32, 1.5], [7.867, 4.123, 5.374], [6.836, 2.448, 3.524], [6.684, 5.164, 3.047], [9.664, 0.23, 6.865], [6.813, 6.69, 6.326], [3.103, 10.951, 4.838], [3.322, 5.526, 1.798], [9.602, 2.078, 4.804]], "Si": [[1.925, 3.904, 4.355], [9.053, 3.544, 11.757], [11.279, 5.466, 6.843], [10.375, 1.721, 6.396], [6.399, 11.883, 1.68], [4.668, 7.792, 9.311], [2.352, 6.411, 6.552], [7.879, 2.342, 4.844], [9.069, 5.516, 10.37], [8.17, 5.438, 4.02], [2.355, 7.503, 8.643], [9.261, 11.632, 9.597], [1.816, 0.896, 2.024], [0.416, 9.238, 11.262], [2.375, 10.983, 1.631], [5.673, 3.833, 3.704], [4.3, 1.453, 9.013], [12.169, 0.4, 3.305], [9.441, 7.667, 11.522], [0.666, 0.428, 5.583], [1.532, 7.867, 2.634], [1.617, 2.287, 0.214], [8.522, 6.9, 5.881], [2.863, 3.196, 8.349], [8.291, 1.173, 7.486], [8.45, 7.176, 1.283], [6.484, 5.875, 1.423], [5.065, 5.442, 10.658], [6.373, 4.966, 6.259], [0.087, 10.496, 2.186], [0.189, 7.196, 5.837], [10.098, 10.962, 7.432], [0.973, 8.984, 7.192], [1.161, 12.198, 9.178], [11.747, 7.172, 11.85], [4.35, 0.239, 6.99], [6.524, 12.082, 6.506], [3.705, 7.897, 5.413], [7.035, 9.945, 5.508], [9.348, 9.148, 5.666], [3.824, 7.205, 1.946], [5.774, 8.054, 6.591], [11.314, 5.8, 9.29], [6.14, 1.906, 2.0], [3.386, 4.319, 6.142], [3.448, 11.453, 9.257], [0.138, 7.965, 9.314], [2.866, 4.312, 10.56], [6.914, 4.436, 9.463], [6.035, 10.245, 3.313], [0.48, 4.843, 10.914], [0.314, 4.137, 0.889], [6.61, 8.658, 1.661], [0.262, 0.653, 11.249], [11.208, 7.944, 3.95], [4.047, 4.113, 1.016], [2.599, 9.355, 12.256], [3.623, 10.041, 3.413], [0.825, 2.052, 8.106], [3.002, 0.423, 5.111], [1.667, 5.415, 2.464], [10.005, 6.032, 2.691], [8.628, 4.234, 7.056], [6.719, 3.081, 12.254], [10.824, 2.481, 3.602], [0.116, 11.118, 7.341], [9.751, 2.193, 9.632], [6.348, 2.111, 10.041], [9.065, 10.166, 11.471], [4.504, 9.755, 10.76], [3.026, 9.981, 6.301], [12.178, 3.556, 5.342], [3.158, 2.111, 3.401], [10.418, 3.868, 1.613], [7.091, 0.002, 9.021], [11.36, 10.89, 12.3], [11.972, 2.627, 10.052], [6.598, 10.316, 12.232]]}}, "structure_relaxed_by_dft": {"cubic_cell_side_angstrom": 12.306, "positions_angstrom": {"C": [[5.64, 4.711, 0.145], [9.378, 2.695, 7.706], [3.261, 8.135, 3.578], [12.216, 1.969, 6.406], [4.566, 2.955, 2.424], [5.023, 4.337, 5.337]], "N": [[3.7, 10.954, 7.58], [9.526, 5.696, 6.806], [7.042, 4.46, 7.73], [2.532, 8.056, 1.133], [7.249, 1.343, 6.057], [0.064, 8.83, 2.893], [3.072, 3.289, 12.053], [5.457, 7.322, 1.512], [7.873, 4.146, 5.365], [6.852, 2.473, 3.5], [6.709, 5.168, 3.033], [9.652, 0.24, 6.826], [6.843, 6.706, 6.309], [3.073, 10.915, 4.877], [3.329, 5.517, 1.796], [9.597, 2.1, 4.79]], "Si": [[1.933, 3.886, 4.346], [9.038, 3.583, 11.799], [11.282, 5.475, 6.845], [10.38, 1.73, 6.379], [6.199, 11.884, 1.678], [4.684, 7.825, 9.301], [2.364, 6.399, 6.54], [7.878, 2.367, 4.825], [9.07, 5.511, 10.36], [8.19, 5.449, 3.993], [2.377, 7.503, 8.623], [9.274, 11.678, 9.568], [1.836, 0.893, 2.037], [0.355, 9.106, 11.361], [2.374, 10.976, 1.651], [5.672, 3.851, 3.691], [4.291, 1.434, 9.019], [12.177, 0.412, 3.3], [9.448, 7.68, 11.483], [0.684, 0.438, 5.561], [1.547, 7.872, 2.64], [1.638, 2.281, 0.23], [8.55, 6.886, 5.863], [2.898, 3.186, 8.319], [8.281, 1.189, 7.457], [8.425, 7.19, 1.228], [6.483, 5.876, 1.417], [5.073, 5.455, 10.656], [6.39, 4.985, 6.234], [0.086, 10.514, 2.2], [0.202, 7.206, 5.861], [10.113, 10.98, 7.389], [0.905, 8.983, 7.272], [1.169, 12.215, 9.167], [11.617, 7.188, 0.063], [4.338, 0.219, 6.992], [6.506, 12.106, 6.481], [3.717, 7.881, 5.416], [7.05, 9.957, 5.512], [9.386, 9.136, 5.658], [3.827, 7.198, 1.956], [5.79, 8.055, 6.574], [11.341, 5.792, 9.298], [6.138, 1.901, 2.004], [3.391, 4.322, 6.122], [3.43, 11.431, 9.272], [0.184, 7.936, 9.349], [2.901, 4.272, 10.529], [6.902, 4.435, 9.437], [6.015, 10.231, 3.331], [0.508, 4.714, 10.833], [0.329, 4.171, 0.839], [6.592, 8.675, 1.649], [0.287, 0.658, 11.228], [11.215, 7.945, 3.956], [4.056, 4.104, 1.012], [2.557, 9.353, 12.263], [3.622, 10.037, 3.434], [0.833, 2.068, 8.1], [3.009, 0.41, 5.124], [1.677, 5.399, 2.461], [9.997, 6.069, 2.614], [8.625, 4.231, 7.052], [6.716, 3.06, 12.253], [10.826, 2.491, 3.585], [0.13, 11.159, 7.329], [9.723, 2.2, 9.637], [6.36, 2.114, 10.02], [9.076, 10.18, 11.432], [4.486, 9.764, 10.797], [3.015, 9.94, 6.346], [12.185, 3.562, 5.323], [3.184, 2.083, 3.42], [10.444, 3.884, 1.589], [7.085, 12.296, 8.997], [11.362, 10.88, 12.294], [11.935, 2.605, 10.029], [6.564, 10.347, 12.243]]}}, "run_times": ["melt and quenches on learned NEPs in LAMMPS, and an anneal on PET-MAD-S 1.6, 6 runs (100 atoms): 2,193 to 2,656 s each on 4 vCPUs (Intel Xeon).", "r²SCAN+rVV10 relaxation in VASP, 6 runs (100 atoms): 493 to 890 s each on 16 vCPUs (AMD EPYC, Intel Xeon).", "r²SCAN response to a field in VASP, with no result, 3 runs: 57 to 80 s each on 16 vCPUs (AMD EPYC, Intel Xeon).", "r²SCAN+rVV10 elastic constants in VASP, 6 runs (100 atoms): 1,100 to 1,846 s each on 16 vCPUs (AMD EPYC, Intel Xeon).", "HSE06 levels in VASP, 4 runs (100 atoms): 99 to 1,147 s each on 16 vCPUs (AMD EPYC, Intel Xeon).", "r²SCAN optical spectrum in VASP, 4 runs (100 atoms): 445 to 1,044 s each on 16 vCPUs (AMD EPYC, Intel Xeon).", "r²SCAN response to a field in VASP (100 atoms): 2,138 s on 16 vCPUs (AMD EPYC).", "r²SCAN+rVV10 force constants in VASP (100 atoms): 782 s on 16 vCPUs (AMD EPYC)."]}